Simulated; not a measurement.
{"series": "Co(EtCp)2* → Co(cyclo[C(CHCH3)CHCHCHCH])(EtCp)* + H* (EtCp is ethylcyclopentadienyl, C7H9), on the clean faces of conductors", "what_changes": "the face", "about": "These values are gathered from the members' own records, and the series may have further members that aren't given here. A pair of members is compared in the methods that have both. The methods disagree on it if two put it in opposite orders, each by more than any stated margin, and it's otherwise too close to tell if one is within that margin. Signs are counted likewise. A percentage is null where the mean size is within the margin. Agreement between methods doesn't show that they're right.", "quantities": [{"quantity": "the reaction's energy, in eV", "methods_and_checks": ["Plane-wave PAW DFT. rev-vdW-DF2 made the structures and vibrations, from starts that learned potentials proposed, and r²SCAN+rVV10, optB88-vdW and RPBE are single points on those structures. optB88-vdW is close kin to rev-vdW-DF2, so their agreement shows little, and RPBE has no dispersion, so it binds large fragments too weakly. A star marks what is adsorbed. Each fragment is alone in its cell on a clean face, where a film that grows is crowded and rough. Energies are electronic, with no zero-point energy unless they say so. Against 9 binding energies of H, O and small molecules on Ru, Rh and Ir, derived from measurements, the mean absolute error was 0.33 eV (29% of the mean size) in rev-vdW-DF2, 0.49 (43%) in r²SCAN+rVV10, 0.33 (29%) in optB88-vdW and 0.29 (25%) in RPBE. In rev-vdW-DF2, all of them were too strong. RPBE's error is mostly that of NH₃ and two alkanes, which it binds too weakly or not at all. In rev-vdW-DF2, 7 differences between them of over 0.2 eV (0.61 on average) were 25% off, and 100% had the right sign. So rev-vdW-DF2 missed our pass mark (0.2 eV and 25%, with differences under 50% off and 85% right in sign). Trends between faces are barely tested. No measured case had a halogen, a precursor or a large ligand, or was on Mo or a compound. In all 26 whole reactions that were checked against tabulated enthalpies (of metal halides, carbonyls and RuO₄), all four methods put the way from the gaseous precursor to the film too far uphill, by a mean 1.6 to 1.9 eV a molecule (47% to 57% of the mean size). Their spread doesn't show this error, and how it's shared among the steps is unknown."], "members": [{"member": "Co(0001)", "note": "Co(EtCp)2* is taken as it lands from the gas, with no full bond from its Co to the slab. A form with one may be much lower, and may be the one in which it lands on another face. Co(cyclo[C(CHCH3)CHCHCHCH])(EtCp)* changes the cell's moment by -2.6 μB in rev-vdW-DF2, but by +1.8 in r²SCAN+rVV10, so their magnetic states may differ. Co(cyclo[C(CHCH3)CHCHCHCH])(EtCp)* has a ring that lies on the slab, and holds its Co by only one carbon, so it's well on the way to splitting.", "rev-vdW-DF2": -0.95, "r²SCAN+rVV10": -0.85, "optB88-vdW": -0.67, "RPBE": 0.75}, {"member": "CoAl(110)", "note": "Co(EtCp)2* is taken as it lands from the gas, with no full bond from its Co to the slab. A form with one may be much lower, and may be the one in which it lands on another face.", "rev-vdW-DF2": -0.79, "r²SCAN+rVV10": -0.93, "optB88-vdW": -0.49, "RPBE": 0.36}, {"member": "CoSi₂(110)", "note": "Co(EtCp)2* is taken as it lands from the gas, with no full bond from its Co to the slab. A form with one may be much lower, and may be the one in which it lands on another face.", "rev-vdW-DF2": 0.11, "r²SCAN+rVV10": -0.15, "optB88-vdW": 0.26, "RPBE": 1.45}, {"member": "CoSi₂(111)", "note": "Co(EtCp)2* is taken as it lands from the gas, with no full bond from its Co to the slab. A form with one may be much lower, and may be the one in which it lands on another face.", "rev-vdW-DF2": 0.01, "r²SCAN+rVV10": -0.13, "optB88-vdW": 0.1, "RPBE": 0.29}], "agreement": {"margin": 0.05, "all methods but RPBE": {"on_each_member's_sign": {"agree": 2, "disagree": 2}, "on_each_pair's_order": {"agree": 4, "disagree": 1, "too_close_to_tell": 1}}, "all methods": {"on_each_member's_sign": {"agree": 0, "disagree": 4}, "on_each_pair's_order": {"agree": 2, "disagree": 3, "too_close_to_tell": 1}}, "r²SCAN+rVV10 against rev-vdW-DF2": {"on_each_member's_sign": {"agree": 2, "disagree": 1, "too_close_to_tell": 1}, "on_each_pair's_order": {"agree": 4, "disagree": 1, "too_close_to_tell": 1}, "mean_difference": -0.11, "mean_absolute_difference_as_percent_of_the_mean_size": 34.4, "mean_absolute_difference_in_changes_between_members_as_percent_of_their_mean_size": 27.1}, "optB88-vdW against rev-vdW-DF2": {"on_each_member's_sign": {"agree": 3, "disagree": 0, "too_close_to_tell": 1}, "on_each_pair's_order": {"agree": 6, "disagree": 0}, "mean_difference": 0.205, "mean_absolute_difference_as_percent_of_the_mean_size": 44.1, "mean_absolute_difference_in_changes_between_members_as_percent_of_their_mean_size": 19.1}, "RPBE against rev-vdW-DF2": {"on_each_member's_sign": {"agree": 1, "disagree": 2, "too_close_to_tell": 1}, "on_each_pair's_order": {"agree": 3, "disagree": 3}, "mean_difference": 1.12, "mean_absolute_difference_as_percent_of_the_mean_size": 240.3, "mean_absolute_difference_in_changes_between_members_as_percent_of_their_mean_size": 111.8}}}, {"quantity": "the barrier, as the rise from the reactants to the highest of them, the top and the products, in eV", "methods_and_checks": ["Plane-wave PAW DFT. rev-vdW-DF2 made the structures and vibrations, from starts that learned potentials proposed, and r²SCAN+rVV10, optB88-vdW and RPBE are single points on those structures. optB88-vdW is close kin to rev-vdW-DF2, so their agreement shows little, and RPBE has no dispersion, so it binds large fragments too weakly. A star marks what is adsorbed. Each fragment is alone in its cell on a clean face, where a film that grows is crowded and rough. Energies are electronic, with no zero-point energy unless they say so. Against 15 barriers of small molecules on Ru, Rh, Ir and NiAl, derived from measurements (three are those of functionals that match molecular beams, one of them RPBE), the mean absolute error was 0.41 eV (46% of the mean size) in rev-vdW-DF2, 0.50 (55%) in r²SCAN+rVV10, 0.35 (39%) in optB88-vdW and 0.16 (18%) in RPBE. On average rev-vdW-DF2 put the 7 from the gas 0.56 eV (77%) too low, the 5 splittings on the surface 0.29 eV (31%) too low and the 3 recombinations 0.28 eV (22%) too high. In rev-vdW-DF2, 29 differences between them of over 0.2 eV (0.87 on average) were 58% off, and 86% had the right sign. So rev-vdW-DF2 missed our pass mark (0.2 eV and 25%, with differences under 50% off and 85% right in sign). RPBE met it. Trends between faces are barely tested. No measured case had a halogen, a precursor or a large ligand, or was on Mo or a silicide. In all 26 whole reactions that were checked against tabulated enthalpies (of metal halides, carbonyls and RuO₄), all four methods put the way from the gaseous precursor to the film too far uphill, by a mean 1.6 to 1.9 eV a molecule (47% to 57% of the mean size). Their spread doesn't show this error, and how it's shared among the steps is unknown."], "members": [{"member": "Co(0001)", "note": "Co(EtCp)2* is taken as it lands from the gas, with no full bond from its Co to the slab. A form with one may be much lower, and may be the one in which it lands on another face. Co(cyclo[C(CHCH3)CHCHCHCH])(EtCp)* changes the cell's moment by -2.6 μB in rev-vdW-DF2, but by +1.8 in r²SCAN+rVV10, so their magnetic states may differ. Co(cyclo[C(CHCH3)CHCHCHCH])(EtCp)* has a ring that lies on the slab, and holds its Co by only one carbon, so it's well on the way to splitting.", "rev-vdW-DF2": 0.67, "r²SCAN+rVV10": 0.67, "optB88-vdW": 0.79, "RPBE": 0.98}, {"member": "CoAl(110)", "note": "Co(EtCp)2* is taken as it lands from the gas, with no full bond from its Co to the slab. A form with one may be much lower, and may be the one in which it lands on another face.", "rev-vdW-DF2": 0.62, "r²SCAN+rVV10": 0.66, "optB88-vdW": 0.67, "RPBE": 0.77}, {"member": "CoSi₂(110)", "note": "Co(EtCp)2* is taken as it lands from the gas, with no full bond from its Co to the slab. A form with one may be much lower, and may be the one in which it lands on another face.", "rev-vdW-DF2": 0.92, "r²SCAN+rVV10": 0.92, "optB88-vdW": 1.03, "RPBE": 1.45}, {"member": "CoSi₂(111)", "note": "Co(EtCp)2* is taken as it lands from the gas, with no full bond from its Co to the slab. A form with one may be much lower, and may be the one in which it lands on another face. ", "rev-vdW-DF2": 1.3, "r²SCAN+rVV10": 1.34, "optB88-vdW": 1.38, "RPBE": 1.59}], "agreement": {"margin": 0.05, "all methods but RPBE": {"on_each_member's_sign": {"agree": 4, "disagree": 0}, "on_each_pair's_order": {"agree": 5, "disagree": 0, "too_close_to_tell": 1}}, "all methods": {"on_each_member's_sign": {"agree": 4, "disagree": 0}, "on_each_pair's_order": {"agree": 5, "disagree": 0, "too_close_to_tell": 1}}, "r²SCAN+rVV10 against rev-vdW-DF2": {"on_each_member's_sign": {"agree": 4, "disagree": 0}, "on_each_pair's_order": {"agree": 5, "disagree": 0, "too_close_to_tell": 1}, "mean_difference": 0.02, "mean_absolute_difference_as_percent_of_the_mean_size": 2.3, "mean_absolute_difference_in_changes_between_members_as_percent_of_their_mean_size": 7.0}, "optB88-vdW against rev-vdW-DF2": {"on_each_member's_sign": {"agree": 4, "disagree": 0}, "on_each_pair's_order": {"agree": 5, "disagree": 0, "too_close_to_tell": 1}, "mean_difference": 0.09, "mean_absolute_difference_as_percent_of_the_mean_size": 10.3, "mean_absolute_difference_in_changes_between_members_as_percent_of_their_mean_size": 10.5}, "RPBE against rev-vdW-DF2": {"on_each_member's_sign": {"agree": 4, "disagree": 0}, "on_each_pair's_order": {"agree": 5, "disagree": 0, "too_close_to_tell": 1}, "mean_difference": 0.32, "mean_absolute_difference_as_percent_of_the_mean_size": 36.5, "mean_absolute_difference_in_changes_between_members_as_percent_of_their_mean_size": 50.7}}}]}